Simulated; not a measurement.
{"formula": "LiCoO2", "space_group": "R-3m", "property": "the elastic constants, and the bulk, shear and Young's moduli, in a hybrid", "method": {"name": "small strains in a hybrid, starting from the crystal as relaxed in B3LYP", "program": "dft", "run_in": "B3LYP", "as_run": ["The DFT code strained the relaxed crystal in B3LYP. Its stresses are corrected for a coarse k-mesh by runs of r²SCAN."], "by_quantity": ["bulk modulus: B3LYP, Hill's mean"], "in_general": "The crystal is strained slightly along each independent direction, in the hybrid that relaxed it and its own magnetic order. Each cell's atoms are relaxed on a coarse k-mesh, and r²SCAN's change of stress on a fine one corrects for that, except in a magnetic or correlated insulator, or where a strain nearly closes r²SCAN's gap. The moduli are Hill's means at 0 K. The DFT code relaxes the crystal and each strained cell's atoms, and gives the stresses. Our own scripts combine them and fit the constants."}, "notes": ["The DFT code strained the relaxed crystal in B3LYP. Its stresses are corrected for a coarse k-mesh by runs of r²SCAN."], "values": {"bulk_modulus_in_GPa": 158, "shear_modulus_in_GPa": 93, "Young's_modulus_in_GPa": 233}, "structure": {"cell": {"a": 2.828, "c": 14.112}, "sites": [["Li", "3a", 0, 0, 0], ["Co", "3b", 0, 0, 0.5], ["O", "6c", 0, 0, 0.239]], "relaxed_in": "B3LYP", "starting_structure": "a measured one from the Crystallography Open Database"}, "notes_on_the_results": {"notes": ["Elastic constants in GPa (atoms relaxed under strains of about 1%, x along a and y in the plane of a and b): C₁₁ = 399, C₁₂ = 101, C₁₃ = 57.4, C₃₃ = 242, C₄₄ = 51.9, C₁₄ = −13.4.", "A polycrystal, by Hill's mean: bulk modulus 158 GPa, shear modulus 93.1 GPa, Young's modulus 233 GPa, Poisson's ratio 0.25.", "Held at the hybrid's lattice and not its own, and with its atoms relaxed, r²SCAN gives a bulk modulus of 148 GPa and a shear modulus of 93.9 GPa."]}, "run_times": {"this_calculation": ["r²SCAN relaxation in a fixed cell for the elastic constants, 5 runs (4 atoms, 500 k-points): from 7 s (3 steps) to 16 s (4 steps) on 4 vCPUs (AMD EPYC), summing to 49 s.", "B3LYP relaxation in a fixed cell for the elastic constants, 4 runs (4 atoms, 196 k-points, 3 steps): 22 to 35 s each on 16 vCPUs, summing to 1.9 min.", "r²SCAN single point for the elastic constants, 8 runs (4 atoms): from 2 s (196 k-points) to 4 s (500 k-points) on 4 vCPUs, summing to 20 s.", "Together these used 35 vCPU-minutes."]}}